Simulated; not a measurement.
{"formula": "IrSb2", "space_group": "P2_1/c", "property": "lattice thermal conductivity", "of": {"temperature_K": 600}, "method": {"name": "the phonons' Boltzmann equation with three-phonon, four-phonon and isotope scattering, and wave-like tunnelling between branches, on forces from r²SCAN", "program": "Our DFT code, phono3py 4.13 and FourPhonon 1.3, with our own scripts for the force constants", "known_error": "In our test of r²SCAN near 300 K on 44 crystals that are bonded in three dimensions, it lay typically 13% above single crystals' measured values and 50% above polycrystals', and one in ten was off by a factor of 2."}, "notes": ["The conductivity is a mean over directions, for the perfect lattice as it is at 0 K, whether or not that survives to this temperature.", "The force constants were fitted to the forces in 118 randomly displaced supercells, with Born charges found by perturbation theory in our DFT code with r²SCAN.", "The strongest bonds set the cubic forces' share, which says little of a loosely held atom.", "The carriers' medians are weighted by the heat that each mode carries, and that of the free path needn't be the product of the other two. These medians follow whichever modes still carry the heat, so more scattering can raise them.", "Branches are counted from the lowest at each wavevector.", "The phonons' mesh has 729 wavevectors, and a listed mode's share of the heat is that of all its equivalent wavevectors together. The modes nearest Γ also stand for the longer waves that the mesh misses, so their shares, and those of the lowest frequencies, depend on the mesh.", "Tunnelling between branches is in the conductivity, and is left out of the shares of the heat and of the medians.", "The grains' walls are taken to scatter every phonon. The values by axis within one grain have the bulk crystal's tunnelling.", "An element's sites are numbered in the order in which the structure lists them.", "Wavevectors q are in the reciprocal axes of the conventional cell.", "The values leave out spin–orbit coupling."], "caution": "The crystal's structure or ground state is in some doubt; see the notes after the results.", "values": {"conductivity_W_per_m_K": 8.8, "conductivity_by_axis_W_per_m_K": {"a": 8.5, "b": 9.3, "c": 9.3}, "principal_conductivities_W_per_m_K": [7.3, 9.3, 9.6], "isotopically_pure_conductivity_W_per_m_K": 8.8, "conductivity_in_100_nm_grains_W_per_m_K": 5.3, "conductivity_by_axis_within_one_100_nm_grain_W_per_m_K": {"a": 5.0, "b": 5.8, "c": 5.5}, "frequency_below_which_heat_is_carried_in_100_nm_grains_cm-1": {"50%": 73, "90%": 134}, "percent_of_heat_by_the_lowest_three_branches_in_100_nm_grains": 58, "lattice_thermal_diffusivity_mm2_per_s": 4.8, "isochoric_heat_capacity_MJ_per_m3_K": 1.83, "heat_carriers": {"median_free_path_nm": 47, "median_speed_km_per_s": 2.3, "median_lifetime_ps": 19, "percent_of_heat_capacity_that_carries_half_the_heat": 1.8}, "frequency_below_which_heat_is_carried_cm-1": {"50%": 59, "90%": 118}, "percent_of_heat_by_frequency_cm-1": {"0 to 20": 6, "20 to 40": 27, "40 to 60": 19, "60 to 80": 21, "80 to 100": 11, "100 to 120": 8, "120 to 140": 4, "140 to 160": 3, "over 160": 2}, "percent_of_heat_by_branch": {"1": 28, "2": 21, "3": 23, "4": 5, "5": 4, "6": 3, "7 to 36": 18}, "modes_that_carry_the_most_heat": [{"branch": 3, "at": "q = (1/9, 0, −1/9)", "equivalent_wavevectors": 2, "frequency_cm-1": 30, "speed_km_per_s": 4.5, "lifetime_ps": 120, "percent_of_heat": 2.3}, {"branch": 3, "at": "q = (0, 0, 1/9)", "equivalent_wavevectors": 2, "frequency_cm-1": 29, "speed_km_per_s": 4.7, "lifetime_ps": 87, "percent_of_heat": 1.7}, {"branch": 3, "at": "q = (0, 1/9, 0)", "equivalent_wavevectors": 2, "frequency_cm-1": 29, "speed_km_per_s": 5.1, "lifetime_ps": 67, "percent_of_heat": 1.5}, {"branch": 3, "at": "q = (1/9, 0, 0)", "equivalent_wavevectors": 2, "frequency_cm-1": 28, "speed_km_per_s": 4.5, "lifetime_ps": 71, "percent_of_heat": 1.3}, {"branch": 2, "at": "q = (1/9, 1/9, −1/9)", "equivalent_wavevectors": 4, "frequency_cm-1": 24, "speed_km_per_s": 2.8, "lifetime_ps": 110, "percent_of_heat": 1.3}, {"branch": 3, "at": "q = (0, 1/9, 1/9)", "equivalent_wavevectors": 4, "frequency_cm-1": 39, "speed_km_per_s": 4.7, "lifetime_ps": 37, "percent_of_heat": 1.3}, {"branch": 3, "at": "q = (1/9, 1/9, 0)", "equivalent_wavevectors": 4, "frequency_cm-1": 38, "speed_km_per_s": 4.6, "lifetime_ps": 38, "percent_of_heat": 1.2}, {"branch": 1, "at": "q = (0, 1/9, 0)", "equivalent_wavevectors": 2, "frequency_cm-1": 13, "speed_km_per_s": 2.4, "lifetime_ps": 240, "percent_of_heat": 1.1}], "heat_capacity_weighted_anharmonic_linewidth_percent_of_frequency": 0.55, "cubic_forces_at_classical_thermal_displacements_percent_of_harmonic": 18, "four_phonon_percent_of_heat_carrying_phonons_scattering": 6, "tunnelling_percent_of_conductivity": 1}, "structure": {"cell": {"a": 6.647, "b": 6.594, "c": 6.746, "beta": 114.76}, "sites": [["Ir", "4e", 0.2287, 0.0007, 0.21], ["Sb", "4e", 0.1555, 0.6372, 0.3225], ["Sb", "4e", 0.3505, 0.1338, 0.6223]], "relaxed_in": "r²SCAN", "starting_structure": "a calculated one from the Materials Project"}, "ground_state": {"method": "r²SCAN", "program": "our DFT code", "energy_above_hull_meV_per_atom": 0, "magnetic_order": "none"}, "notes_on_the_results": {"notes": ["The direction of the lowest principal value lies 21° from the normal to b and c.", "The conductivity would be 9% higher without four-phonon scattering, and 1% lower in the relaxation-time approximation.", "Our own correction for the longest sound waves, which phono3py's mesh samples poorly, gives 10% of the conductivity.", "By the fitted force constants, the lowest optical mode at Γ is 73 cm⁻¹, with 72% of its kinetic energy on Sb (38% on Sb1 and 33% on Sb2) and 28% on Ir; and the lowest mode of the waves that double the cell, at q = (1/2, 0, 0), is 51 cm⁻¹, moving the atoms mostly along c, with 58% of its kinetic energy on Sb (33% on Sb1 and 24% on Sb2) and 42% on Ir.", "A separate calculation of its harmonic spectrum, by frozen waves, found no imaginary mode at its own wavevectors.", "The remaining notes are on the crystal's structure and ground state.", "An estimate puts this formula's other structure higher. It rests on a stored DFT result in ABINIT's r²SCAN, shifted by a fit to the scale of our DFT code's r²SCAN. Only the shift depends on a structure that a learned potential relaxed.", "Without spin–orbit coupling, a narrow gap in r²SCAN of a compound of Sb, Te, Hg or Tl can be too wide as well as too narrow."]}, "run_times": {"this_property": ["Drawing of randomly displaced supercells: 2 s on 4 vCPUs (AMD EPYC).", "Our DFT code, r²SCAN single point, 102 runs: from 12 s (48 atoms, 6 k-points) to 50 s (60 atoms, 16 k-points) on 16 vCPUs (AMD EPYC), summing to 38 min.", "Our DFT code, r²SCAN single point, 20 runs (36 atoms): from 42 s (2×2×2 k-mesh) to 62 s (9 k-points) on 4 vCPUs (AMD EPYC), summing to 17 min.", "Our DFT code, r²SCAN DFPT permittivity and Born charges with their ground state (12 atoms, 96 k-points, 288-point k-mesh for the density and further k-points of its own for the field's response): 3.0 min on 16 vCPUs (AMD EPYC).", "phono3py and FourPhonon, phonon Boltzmann transport with three-phonon scattering and randomly sampled four-phonon processes, after a fit of force constants to given forces (12 atoms, 729 three-phonon q-points): 6.4 min on 16 vCPUs (Intel Xeon).", "Together these used 14 vCPU-hours."]}}